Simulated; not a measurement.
{"formula": "FeSe2", "space_group": "Pnnm", "property": "sound speeds, the Debye temperature, and rough estimates of the thermal conductivity", "method": {"name": "Christoffel's equation for sound, starting from the crystal as relaxed in optB86b-vdW", "program": "VASP 6.6.1", "run_in": "optB86b-vdW", "by_quantity": ["Debye temperature, longitudinal speed of sound, transverse speed of sound: optB86b-vdW, from the elastic constants"], "in_general": "The elastic constants, from strained cells in the ground state's own method, give the speeds and the Debye temperature. Cahill's model gives the conductivity of a glass, and Slack's formula a rough one for the crystal, with no scattering calculated and the anharmonicity guessed from Poisson's ratio. In our test on 51 measured crystals, with r²SCAN's elastic constants, Slack's was typically off by a factor of 2.6, either way. The ground state's own program gives the stresses. Our own scripts fit the elastic constants to them, and apply the published formulas."}, "values": {"longitudinal_sound_speed_of_a_polycrystal_in_km/s": 5.94, "shear_sound_speed_of_a_polycrystal_in_km/s": 3.65, "Debye_mean_of_the_sound_speeds_in_km/s": 4.0, "highest_sound_speed_in_any_direction_in_km/s": 6.48, "lowest_sound_speed_in_any_direction_in_km/s": 3.16, "acoustic_impedance_of_a_polycrystal_in_MRayl": 42.8, "Debye_temperature_from_the_elastic_constants_in_K": 469, "least_lattice_thermal_conductivity_at_300_K_by_Cahill's_model_in_W/(m_K)": 0.99, "lattice_thermal_conductivity_at_300_K_by_Slack's_formula_in_W/(m_K)": 37.9}, "structure": {"cell": {"a": 4.789, "b": 5.758, "c": 3.576}, "sites": [["Fe", "2a", 0, 0, 0], ["Se", "4g", 0.2182, 0.3666, 0]], "relaxed_in": "optB86b-vdW", "starting_structure": "a measured one from the Crystallography Open Database"}, "notes_on_the_results": {"notes": ["Sound, from the elastic constants by VASP's optB86b-vdW: in a polycrystal 5.94 km/s lengthwise and 3.65 in shear, from a bulk modulus of 127 GPa, a shear modulus of 95.7 GPa and a density of 7.20 g/cm³. Its acoustic impedance is 42.8 MRayl.", "The three waves' speeds in km/s are 5.61, 4.05 and 3.84 along a; 6.48, 4.05 and 3.17 along b; 5.80, 3.84 and 3.17 along c. Over all directions they range from 3.16 to 6.48.", "Debye temperature: 469 K, from a mean speed of 4.00 km/s, which is over the single crystal's directions and weights the slowest waves most.", "Cahill's model gives 0.99 W/(m K) at 300 K for the conductivity that its lattice would have as a glass, which is roughly the least that it could have.", "Slack's formula gives 38 W/(m K) at 300 K, for 6 atoms in the primitive cell and a Grüneisen parameter of 1.28, which is only guessed from Poisson's ratio, 0.20. No scattering of phonons was calculated."]}, "run_times": {"this_calculation": ["The learned potential PET-OMat, finite-difference Hessian to precondition DFT's relaxation, 6 runs (6 atoms): 12 to 13 s each on 4 vCPUs (AMD EPYC), summing to 77 s.", "VASP, optB86b-vdW relaxation in a fixed cell for the elastic constants, 6 runs (6 atoms, 3,192 k-points): from 8.1 min to 14 min (both of those: 3 steps) on 16 vCPUs, summing to 62 min.", "Together these used 17 vCPU-hours."]}}